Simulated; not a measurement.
{"formula": "Ca2ZnBiAs", "space_group": "P2_1/m", "property": "electric field gradients and quadrupole couplings", "method": {"name": "r²SCAN+rVV10", "program": "dft", "known_error": "In our tests on 74 crystals, 83 quadrupole couplings of various elements lay typically 10% from the measured ones, and within 25% four times in five, though small ones can be far off."}, "notes": ["The gradients are for atoms at rest. Vzz is the tensor's principal value of largest size. A coupling is the size of eQVzz/h, for the isotope's tabulated quadrupole moment Q (Stone, IAEA, INDC(NDS)-0833, 2021, and for Bi arXiv:2503.19488). A site's number counts its element's sites in the structure's order. The gradients are calculated with harder PAW data than usual, which can change the gradients at elements other than Bi by about a tenth.", "Spin–orbit coupling is left out, which can move the gradients at and beside Bi. In our tests it moved some heavy elements' by next to nothing, and Bi's in Bi₂Se₃ by over half.", "The remaining notes are on the crystal's structure and ground state.", "Without spin–orbit coupling, the gap in r²SCAN+rVV10 of a compound of Pb, Bi or Po can be far wider than the real one, as it is in PbTe and Bi₂Te₃.", "With spin–orbit coupling a gap in r²SCAN+rVV10 is usually too narrow, so it needn't be nearer the real one than the gap without."], "structure": {"cell": {"a": 7.471, "b": 4.366, "c": 8.913, "beta": 105.8}, "sites": [["Ca", "2e", 0.1857, 0.25, 0.3964], ["Ca", "2e", 0.2244, 0.25, 0.9764], ["Zn", "2e", 0.511, 0.25, 0.7321], ["Bi", "2e", 0.7073, 0.25, 0.302], ["As", "2e", 0.8354, 0.25, 0.8213]], "relaxed_in": "r²SCAN+rVV10", "starting_structure": "a calculated one from the Alexandria database"}, "values": {"sites": {"Ca1": {"Vzz_1e21_V_per_m2": 3.44, "asymmetry": 0.18, "isotope": "43Ca", "quadrupole_coupling_size_MHz": 3.39, "highest_NQR_line_MHz": 0.724}, "Ca2": {"Vzz_1e21_V_per_m2": 1.53, "asymmetry": 0.36, "isotope": "43Ca", "quadrupole_coupling_size_MHz": 1.51, "highest_NQR_line_MHz": 0.32}, "Zn": {"Vzz_1e21_V_per_m2": 11.4, "asymmetry": 0.56, "isotope": "67Zn", "quadrupole_coupling_size_MHz": 33.5, "highest_NQR_line_MHz": 9.54}, "Bi": {"Vzz_1e21_V_per_m2": -12.6, "asymmetry": 0.54, "Vzz_axis": "at 87° to its shortest bond (to Zn)", "isotope": "209Bi", "quadrupole_coupling_size_MHz": 129, "highest_NQR_line_MHz": 20.9}, "As": {"Vzz_1e21_V_per_m2": 9.13, "asymmetry": 0.61, "isotope": "75As", "quadrupole_coupling_size_MHz": 68.7, "highest_NQR_line_MHz": 36.4}}}, "ground_state": {"method": "r²SCAN+rVV10", "program": "dft", "energy_above_hull_meV_per_atom": 63, "magnetic_order": "none"}, "notes_on_the_results": {"notes": ["By Löwdin's projections, Bi's p orbital along the axis of Vzz holds 1.50 electrons, and the two across it 1.42 each on average. These counts move charge from anions to cations, so they compare only between sites with like neighbours, and to about 0.03 electron. In our tests an imbalance of under 0.2 electron followed the gradient poorly."]}, "run_times": {"this_property": ["r²SCAN+rVV10 single point with electric field gradients (10 atoms, 140 k-points, 800 eV cutoff): 29 s on 16 vCPUs (AMD EPYC).", "r²SCAN+rVV10 single point (10 atoms, 140 k-points): 14 s on 16 vCPUs (AMD EPYC).", "Together these used 11 vCPU-minutes."]}}